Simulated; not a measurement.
{"formula": "C6H7BrN2O2", "space_group": "Fdd2", "property": "Bader charges", "method": {"name": "r²SCAN+rVV10, with Bader's analysis of the density", "program": "our DFT code", "known_error": "In our tests on over 100 crystals, our DFT code's and VASP's mean charges of an element differed by 0.01 e in the median, and by about 0.3 e at most, in perchlorates, where our DFT code's match a calculation with all the electrons."}, "notes": ["Sites are numbered by element in the order of the structure's list, and are given only where an element's atoms differ by 0.05 e or more.", "A Bader charge is not an oxidation state: in a salt it's usually smaller, and in an alloy it also counts how the atoms share the space.", "Our own script averages the atoms' charges, and gives any maximum of the density on a bond between two like atoms of a non-metal or metalloid to those atoms.", "The remaining notes are on the crystal's structure and ground state.", "In a crystal of molecules, the gap in r²SCAN+rVV10 was typically 35 to 45% narrower than by G₀W₀ in our tests."], "structure": {"cell": {"a": 20.509, "b": 29.214, "c": 5.026}, "sites": [["C", "16b", 0.0683, 0.0389, 0], ["C", "16b", 0.0711, 0.0787, 0.1486], ["C", "16b", 0.0988, 0.2973, 0.6908], ["C", "16b", 0.1011, 0.2575, 0.5395], ["C", "16b", 0.1084, 0.0026, 0.0703], ["C", "16b", 0.1118, 0.0835, 0.3673], ["H", "16b", 0.0002, 0.1106, 0.9129], ["H", "16b", -0.0023, 0.1228, 0.2406], ["H", "16b", 0.0356, 0.0363, 0.8311], ["H", "16b", 0.056, 0.1464, 0.0471], ["H", "16b", 0.0666, 0.3, 0.8606], ["H", "16b", 0.1077, 0.4709, 0.4581], ["H", "16b", 0.1129, 0.1151, 0.4794], ["O", "16b", 0.0348, 0.2195, 0.8374], ["O", "16b", 0.0525, 0.188, 0.4553], ["N", "16b", 0.0291, 0.1173, 0.0813], ["N", "16b", 0.0598, 0.2192, 0.6154], ["Br", "16b", 0.066, 0.4075, 0.0946]], "relaxed_in": "r²SCAN+rVV10", "starting_structure": "a measured one from the Crystallography Open Database"}, "values": {"mean_charges_e": {"C": 0.1, "H": 0.28, "O": -0.51, "N": -0.4, "Br": -0.73}, "charges_of_unlike_sites_e": {"C1": 0.02, "C2": 0.26, "C3": 0.02, "C4": 0.25, "C5": 0.03, "C6": 0.01, "H1": 0.49, "H2": 0.49, "H3": 0.1, "H4": 0.49, "H5": 0.12, "H6": 0.14, "H7": 0.13, "N1": -1.17, "N2": 0.37}, "mean_basin_volumes_Å3": {"C": 10.6, "H": 4.4, "O": 15.7, "N": 9.8, "Br": 40.6}}, "ground_state": {"method": "r²SCAN+rVV10", "program": "our DFT code", "energy_above_hull_meV_per_atom": 369, "magnetic_order": "none"}, "notes_on_the_results": {"notes": ["The remaining notes are on the crystal's structure and ground state.", "Its volume ends 5% smaller than in the measured structure from which it began. The calculation leaves out thermal and zero-point expansion."]}, "run_times": {"this_property": ["Our DFT code, r²SCAN+rVV10 single point with Bader charges (72 atoms, 81 k-points): 79 s on 16 vCPUs (Intel Xeon)."]}}